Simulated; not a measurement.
{"formula": "HfCoAs", "space_group": "F-43m", "property": "spin–orbit splittings at the band edges", "method": {"name": "r²SCAN with spin–orbit coupling", "program": "dft", "known_error": "In our tests on 11 semiconductors with no atom heavier than tellurium, r²SCAN's split-off energies were typically 5% under the measured ones (in Carrier and Wei, arXiv:cond-mat/0403409), while its gaps are usually too narrow, and its spin splittings have had only one test against measurement (Sakano et al., arXiv:1205.3005)."}, "notes": ["The bands, and so the gap, were made self-consistent with spin–orbit coupling, with no atom moved.", "Coordinates of k are in the reciprocal axes of the conventional cell.", "The remaining notes are on the crystal's structure and ground state.", "The gap in r²SCAN is typically 20 to 30% too narrow, by our tests."], "structure": {"cell": {"a": 5.769}, "sites": [["Hf", "4a", 0, 0, 0], ["Co", "4c", 0.25, 0.25, 0.25], ["As", "4b", 0.5, 0.5, 0.5]], "relaxed_in": "r²SCAN", "starting_structure": "a calculated one from the Alexandria database"}, "values": {"r²SCAN_gap_without_the_coupling_eV": 1.47, "r²SCAN_gap_with_the_coupling_eV": 1.47, "valence_top_at": "near k = (0.49, 0.49, 0.49)", "conduction_bottom_at": "X", "valence_spin_splitting_meV": 6, "valence_spin_splitting_coefficient_α_eV_Å": 0.11, "conduction_spin_splitting_meV": 0, "conduction_spin_splitting_coefficient_α_eV_Å": "under 0.05"}, "ground_state": {"method": "r²SCAN", "program": "dft", "energy_above_hull_meV_per_atom": 0, "magnetic_order": "none"}, "notes_on_the_results": {"notes": ["Without the coupling, neither edge is a threefold level that lies clear of the other bands, so no split-off energy is given.", "Spins at the valence edge: the band's two branches lie 6.0 meV apart. The edge lies 0.026 Å⁻¹ from L, where time reversal makes them meet, and 1.8 meV higher than the band there. Near L they part by 2αk, with a linear coefficient α of 0.11 eV Å along [1 1 1] and next to nothing across it. The two branches carry next to no spin.", "Spins at the conduction edge: the band's two branches lie within 1 meV of each other. Near X they have no splitting that is linear in k, or one with a coefficient under 0.05 eV Å. The fit gives about 0.041, which is too small to be resolved here."]}, "run_times": {"this_property": ["r²SCAN+SOC single point with band energies (3 atoms, 6×6×6 k-mesh, with a search for the band edges over many further k-points): 12 s on 4 vCPUs (AMD EPYC)."]}}